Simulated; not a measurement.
{"formula": "Ni3S4", "space_group": "C2/m", "property": "band gap", "method": {"name": "HSE06, without phonons or spin–orbit coupling", "program": "dft", "known_error": "In our tests HSE06 left no gap in two magnets that are measured to have one of about 1 eV or more."}, "notes": ["The calculation keeps the crystal's symmetry, so it could miss a gap that needs orbitals or charges to order, or atoms to pair.", "The remaining notes are on the crystal's structure and ground state.", "Without a U, r²SCAN can turn an insulating sulfide or selenide with moments into a metal, as r²SCAN did GaV₄S₈ in our tests, though most such metals had no gap in HSE06 either.", "r²SCAN can give a metal moments that are too large, or that the real one lacks, and can choose the wrong order."], "values": {"band_gap_eV": 0.0}, "structure": {"cell": {"a": 11.733, "b": 3.421, "c": 5.842, "beta": 118.38}, "sites": [["Ni", "2a", 0, 0, 0], ["Ni", "4i", 0.2628, 0, 0.2765], ["S", "4i", 0.1245, 0, 0.4538], ["S", "4i", 0.3642, 0, 0.0216]], "relaxed_in": "r²SCAN", "starting_structure": "a calculated one from the Alexandria database"}, "ground_state": {"method": "r²SCAN", "program": "dft", "energy_above_hull_meV_per_atom": 82, "band_gap_eV": 0.0, "magnetic_order": "ferrimagnetic"}, "notes_on_the_results": {"notes": ["It isn't counted as a half-metal in HSE06: the minority spin has a gap of 1.48 eV, but the Fermi level lies at or beyond its lower edge.", "The remaining notes are on the crystal's structure and ground state.", "The crystal lies 82 meV per atom above another structure of this formula, a measured one (COD 9009863) in space group Fd-3m."]}, "run_times": {"this_property": ["HSE06 single point with band energies, 2 runs (7 atoms, 135 k-points, bands at 15 k-points, spin-polarised): 35 to 39 s each on 16 vCPUs (Intel Xeon).", "PBEsol+U single point, 6 runs (7 atoms, 36 k-points, spin-polarised): 4 to 14 s each on 4 vCPUs, summing to 48 s.", "PBEsol+U search for the lowest filling of the orbitals (7 atoms, 36 k-points, spin-polarised, light settings): 12 s on 4 vCPUs (AMD EPYC).", "Together these used 24 vCPU-minutes."]}}